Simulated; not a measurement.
{"formula": "NbON", "space_group": "P2_1/c", "property": "point defect", "of": {"defect": "N vacancy"}, "method": {"name": "DD-RSH-CAM supercell at one k-point, with the atoms held where r²SCAN left them after a search in PBEsol, and corrected for its size", "program": "VASP 6.6.1, with our DFT code for the band gap and the permittivities, and pydefect 0.10.1 for the correction", "known_error": "Seven anion vacancies' levels were 0.2 eV from measured ones on average."}, "notes": ["Charges from +3 to +1 were calculated, in a supercell of 96 atoms whose images lie 10.4 Å apart. There, at one mean-value k-point, away from Γ, VASP relaxed six defect structures with PBEsol, and then, with r²SCAN, the best at each charge that the defect held. A relaxation stops, often at its first step in the second functional, once it is predicted to gain under 4 meV more in the first or 8 meV in the second, and that gain is counted. One that runs out of steps may have up to 50 meV left. The size correction (after Kumagai and Oba) uses a static permittivity of 22 to 40 by axis.", "VASP then ran DD-RSH-CAM on three of the defect's structures and on the perfect cell, with the atoms held. Those are the states that were stable in r²SCAN or might become so, and the hybrid hasn't tested any other charge. The valence-band top is the perfect cell's highest level, moved by r²SCAN's step from its k-point to the true top, and the gap of 2.8 eV is DD-RSH-CAM's by our DFT code. DD-RSH-CAM's share of exact exchange falls from 100% at short range to 11% at long range, which is the inverse of the crystal's electronic permittivity, and is half way between at 0.3 Å. Where a band edge is made of d levels whose shell isn't full, DD-RSH-CAM's gap can be far too wide: by 1 to 3 eV in the monoxides from MnO to NiO (Liu et al., 2020, J. Phys.: Condens. Matter 32, 015502). In our tests it is 0.7 eV too wide in TiO₂, whose shell is empty, and in LiCoO₂, whose cobalt has no moment, it is 6.5 eV where HSE06 gives 4.2.", "The remaining notes are on the crystal's structure and ground state.", "The gap in r²SCAN is typically 20 to 30% too narrow, by our tests."], "caution": "Some of these results are doubtful; see the notes after them.", "values": {"host_band_gap_eV": 2.82, "stable_charges": null, "transition_levels": [{"charges": "+3/+1", "above_valence_band_eV": 1.54, "below_conduction_band_eV": 1.29}, {"charges": "+1/0", "above_valence_band_eV": null, "below_conduction_band_eV": null}]}, "structure": {"cell": {"a": 4.982, "b": 5.04, "c": 5.197, "beta": 99.72}, "sites": [["Nb", "4e", 0.2074, 0.0483, 0.2804], ["O", "4e", 0.4394, 0.1782, 0.6503], ["N", "4e", 0.0547, 0.7451, 0.5253]], "relaxed_in": "r²SCAN", "starting_structure": "a measured one from the Crystallography Open Database"}, "ground_state": {"method": "r²SCAN", "program": "our DFT code", "energy_above_hull_meV_per_atom": 0, "magnetic_order": "none"}, "notes_on_the_results": {"notes": ["The study in r²SCAN has these doubts. With the Fermi level at the valence-band top, O on N's site and a distant vacancy of O together cost 0.8 eV less, so there this vacancy may turn into such a pair. No charge more negative than +1 was calculated. The defect may rearrange again to take more carriers, so which of those are stable isn't known. The hybrid ran only on its structures, so a level beside a charge of 0 isn't settled here either.", "As the Fermi level rises through the gap, the defect's charge seems to go from +3 to +1, then 0. (+3/+1) lies 1.54 eV above the valence-band top and 1.29 eV below the conduction-band bottom. It takes more than one electron at once, but there the charge +2 lies 0.03 eV higher, so near that a negative U isn't shown. (+1/0) isn't settled: at a charge of 0, its electron might trap itself in so polar a crystal, and no distortion that would trap it was calculated. It isn't known whether the defect can turn negative.", "Counting from the valence-band top, the study from r²SCAN's energies, in HSE06's gap of 2.8 eV, has (+3/+1) at 1.47 eV; (+1/0) not settled. That puts (+3/+1) 1.29 eV below HSE06's conduction-band bottom. Not all of that study's levels are settled.", "At a charge of +3, its 4 nearest Nb (at first 2.04 to 2.20 Å away) move about 0.2 Å outwards. At a charge of +1, its 4 nearest Nb (at first 2.04 to 2.20 Å away) move about 0.05 Å outwards."]}, "run_times": {"this_property": ["Our DFT code, r²SCAN DFPT permittivity and Born charges with their ground state (12 atoms, 120 k-points, further k-points of its own for the field's response): 11 s on 16 vCPUs (AMD EPYC).", "Our DFT code, RPA@r²SCAN dielectric matrix at one q-point with its ground state (12 atoms, 4 k-points, 1,154 empty bands, 150 eV screening cutoff): 14 s on 16 vCPUs (AMD EPYC).", "Our DFT code, DD-RSH-CAM single point (12 atoms, 80 k-points): 46 s on 16 vCPUs (AMD EPYC).", "Our DFT code, DD-RSH-CAM's screened stand-in single point with band energies (12 atoms, 80 k-points, bands at 5 k-points): 89 s on 16 vCPUs (AMD EPYC).", "Our DFT code, r²SCAN single point (12 atoms, 80 k-points): 10 s on 4 vCPUs (Intel Xeon Platinum 8488C).", "Our DFT code, HSE06 single point with band energies (12 atoms, 80 k-points, bands at 5 k-points): 65 s on 16 vCPUs (AMD EPYC).", "Our DFT code, r²SCAN single point with band energies (12 atoms, 160 k-points, bands at 4 k-points): 11 s on 4 vCPUs (AMD EPYC).", "Our DFT code, r²SCAN DFPT Γ-point phonons, permittivity and Born charges with their ground state (12 atoms, 120 k-points, further k-points of its own for the field's response): 26 s on 16 vCPUs (AMD EPYC).", "pydefect, finite-size charge corrections, 12 runs: 2 to 4 s each on 4 vCPUs, summing to 32 s.", "Its runs, timed or not, include those on the perfect crystal, and the semilocal search for the defect's structures."]}}